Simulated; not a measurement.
{"property": "binding of a point defect to a dislocation", "host": "InP", "host_structure": "zinc-blende", "dislocation": "Lomer edge dislocation", "burgers_vector": "1/2⟨110⟩, 4.18 Å long", "line": "⟨110⟩", "glide_plane": "{001}", "core": "In core", "form": "5/7 ring (rings as seen along the line)", "defect": "interstitial H", "series": ["Interstitials at the Lomer edge dislocation (In core) in InP, by defect", "Interstitial H at the dislocations of InP, by dislocation"], "definition": "The defect's energy in the perfect crystal less that at its best place found at the core, each over the same cell without it, so that a positive value means attraction. The defect is defined by the atoms added and removed, and may take any shape. The main value has the Fermi level at the middle of each method's own gap, and on each side the charge that HSE06 makes stable there, among those found. The cores' own bands keep their filling.", "cell": "A periodic cell of 560 atoms, 16.7 Å long along the line, has two straight dislocations of opposite sign. Each lies 21 Å from the nearest other, and the cell was strained to cancel its mean stress, except along the line. The two cores are chemically unlike, and can carry opposite charges, which shifts each one's electrostatic potential. One dislocation takes the defect.", "method": "Plane-wave PAW DFT in our DFT code, at 0 K, with no vibrations or spin–orbit coupling. Every run has a cutoff of 330 eV (the middle of its fade, and below the program's default for many elements) and Gaussian smearing of 0.01 eV. r²SCAN relaxed the structures, at its own lattice. The values in HSE06 and a dielectric-dependent r²SCAN hybrid (10.3% exact exchange, which is 1/ε∞ in r²SCAN) are single points on those. Each supercell's energy follows our DFT code's search for lower electronic states, magnetic ones included. The reference is a perfect supercell of 576 atoms with the same length along the line. Forces are under 0.02 eV/Å, at the k-point (¼, ¼, ¼). Charged cells have Kumagai and Oba's correction, with r²SCAN's static permittivity (a mean of 12.7), and the two cells are aligned by the potential at the atoms farthest from the cores. A charge counts only where our own test finds its carriers bound to the defect, and not spread through the cell or along a core. A carrier that only a hybrid's own relaxation would trap is missed.", "search": "At the core the learned potential PET-MAD made 94 relaxations, from unlike hollows and other places and from random leaps. At each charge of the main search another learned potential relaxed 74 starts. DFT relaxed 16 structures: the lowest of those, and at other charges its own lowest and some with a bond opened. The perfect crystal was searched likewise, with 10 in DFT.", "known_errors": "This kind of calculation missed its small check against measurements. In Si, r²SCAN binds neutral O 44% and neutral B 90% more strongly than measured, and neutral Au 53% more weakly, though measurements average over sites. A weaker check of sites, mostly against images of nitride alloys, passed with 9 of 10: in eight cases in GaN, AlN and diamond (four from one experiment) r²SCAN puts the solute on the observed side of the core, as its size alone would, and in GaN it picks the dislocation that gathers more Al, but not the one that gathers more Mg. Binding energies in other hosts, and the charge levels, are unchecked. In 15 repeats, a cell with 1.8 times the atoms changed r²SCAN's binding by 0.025 eV (3%) on average, and by up to 0.08 eV (20%) for a charged dopant in GaAs. In 5, a longer line changed it by 0.016 eV (1%) on average. In 29 random cases, two searches from different seeds, one twice as wide and neither with exchanges of atoms, gave main values within 0.05 eV in 25. For a vacancy and an interstitial in SiC they differed by 0.6 and 0.7 eV (19 and 66%). In 6 cases the energy at some charge differed by over 0.1 eV, so the other charges and the levels are less sure. On 67 bindings in 14 semiconductors, r²SCAN in VASP differed by 0.024 eV (2%) on average, and at most by 0.18 eV (43%), for Cu in InP. That leaves out five in which VASP ended in another spin state, and those in which it gave no value. In 58 tests of r²SCAN, PBEsol and RPBE on small cells, these settings gave forces within 0.5% of those at 600 eV with the default cores.", "doubts": ["A charged defect's binding here includes the electrostatic potential of a charged line, which depends on the distance to the other core, and in a real crystal on its screening.", "Some of these results are doubtful; see the notes after them."], "charge": {"at_the_core": 1, "in_the_perfect_crystal": 1}, "binding_energy_eV": {"r²SCAN": 1.19, "HSE06": 1.19, "dielectric-dependent r²SCAN hybrid": 1.22}, "by_charge": {"+3": {"r²SCAN at the core": "2 In at 1.87–1.88 Å, 0.0 μB, but not stable while the clean core is neutral, so the core itself may hold these carriers", "r²SCAN in the perfect crystal": "leaves holes in a band"}, "+2": {"r²SCAN at the core": "2 In at 1.87–1.88 Å, 1.0 μB, but not stable while the clean core is neutral, so the core itself may hold these carriers", "r²SCAN in the perfect crystal": "not calculated"}, "+1": {"r²SCAN at the core": "2 In at 1.88 Å, 0.0 μB", "r²SCAN in the perfect crystal": "1 P at 1.42 Å, 0.0 μB", "binding_eV": {"r²SCAN": 1.19, "HSE06": 1.19}}, "0": {"r²SCAN at the core": "leaves electrons in a band", "r²SCAN in the perfect crystal": "1 P at 1.46 Å, 1.0 μB, and metastable, as freeing carriers to a band gains 0.29 eV"}, "−1": {"r²SCAN at the core": "leaves electrons in a band", "r²SCAN in the perfect crystal": "4 In at 2.06–2.51 Å, 0.0 μB"}}, "charge_levels": {"about": "Transitions between the charges that count, in eV above the perfect crystal's valence edge, so with no shallow, hydrogen-like ones. HSE06 has only the charges that r²SCAN makes stable, or nearly so, in or near its gap, at the core or in the crystal. The core's are given only within the window in which the clean core stays neutral, as judged by the clean array's bands and by opening a bond to trap two carriers.", "r²SCAN": {"crystal's_gap": 1.03, "in_the_perfect_crystal": "none found", "window": [0.37, 0.61], "at_the_core": "none found", "binding_eV_with_the_Fermi_level_at_the_window's_ends": [1.19, 1.19]}, "HSE06": {"crystal's_gap": 1.36, "in_the_perfect_crystal": {"+1/−1": 1.33}, "window": [0.59, 0.91], "at_the_core": "none found", "binding_eV_with_the_Fermi_level_at_the_window's_ends": [1.19, 1.19]}}, "by_place": {"about": "r²SCAN's binding at each unlike place that it relaxed, with the charge +1 there and in the perfect crystal. ", "columns": ["x from the core's middle (Å)", "y", "the clean site's volume (% over the crystal's)", "nearest atoms", "binding (eV)"], "rows": [[0.0, -1.4, 0.4, "2 In at 1.88 Å", 1.19], [-0.4, 1.7, 10.2, "1 P at 1.42 Å", 1.02], [-4.1, 0.0, 4.3, "1 P at 1.42 Å"], [0.0, 2.9, 13.7, "1 P at 1.43 Å", 0.47]]}, "structures_in_r²SCAN": {"about": "Of the main states. Atoms are given in Å from the guest, with z along the line, and at the core y normal to {001}. The crystal's nearest neighbours are 2.56 Å apart. An interstitial's clean site is the six nearest atoms of the clean cell. A Löwdin charge depends on its basis, and suits only a comparison of the two places.", "clean_core": {"period_ang": 4.18, "in_8.35_ang_of_line": {"rings_of_3_4_5_or_7_atoms": {"5": 4, "7": 4}, "atoms_without_their_four_usual_neighbours": {"In bonded to 1 In and 3 P": 4}}, "shortest_and_longest_bonds_ang": {"In–P": [2.47, 2.79], "In–In": [2.74, 2.74]}, "least_and_greatest_bond_angle_deg": [99, 133]}, "at_the_core": {"ang_from_the_core's_middle": 1.4, "side": "the extra half-plane's (compressed)", "clean_site's_Voronoi_volume_percent_over_the_crystal's": 0.4, "electron's_potential_energy_at_the_clean_site_over_the_far_atoms'_eV": 0.65, "nearest_atoms": "2 In at 1.88 Å", "host_atoms_that_moved_over_0.3_bonds": 0, "Lowdin_charge_e": -0.14, "moment_added_to_the_cell_muB": 0.0, "charge_correction_eV": 0.06, "atoms": ["H 0.00 0.00 0.00", "In 1.71 -0.77 0.00", "In -1.71 -0.77 0.00", "P 3.16 1.26 0.00", "P -3.16 1.26 0.00", "P -1.93 -2.01 2.15", "P 1.93 -2.01 2.15", "P 1.93 -2.01 -2.15", "P -1.93 -2.01 -2.15", "In 0.00 -3.59 2.09", "In 0.00 -3.59 -2.09", "In 2.52 2.62 2.10", "In -2.52 2.62 -2.10", "In -2.52 2.62 2.10", "In 2.52 2.62 -2.10", "P 0.00 3.81 2.09", "P 0.00 3.81 -2.09", "In -1.37 -0.59 4.21", "In 1.37 -0.59 4.21", "In 1.37 -0.59 -4.21", "In -1.37 -0.59 -4.21"]}, "in_the_perfect_crystal": {"nearest_atoms": "1 P at 1.42 Å", "host_atoms_that_moved_over_0.3_bonds": 0, "Lowdin_charge_e": -0.02, "moment_added_to_the_cell_muB": 0.0, "charge_correction_eV": 0.06, "atoms": ["H 0.00 0.00 0.00", "P 0.66 -0.46 -1.17", "In -1.03 0.73 1.73", "In 0.49 -3.02 -0.90", "In 3.02 0.55 -0.90", "In -0.77 0.55 -3.07", "P 0.50 -0.35 3.38", "P -3.23 -0.35 1.24", "P -0.74 3.16 1.24", "P 1.69 -3.75 1.23", "P 4.10 -0.34 1.23", "P -1.95 -3.75 -0.87", "P 2.89 3.09 -0.87", "P -3.16 -0.34 -2.95", "P -0.73 3.09 -2.95", "In 0.46 -2.93 3.31", "In 2.91 0.55 3.31", "In -3.14 -2.93 1.24", "In 1.71 3.94 1.24", "In -4.37 0.55 -0.88", "In -1.97 3.94 -0.89"]}}, "notes_on_the_results": {"doubts": ["So whatever happens over about 5 Å from a core may owe more to the cell than to a lone dislocation."]}, "run_times": ["r²SCAN relaxation of the host alone in the dipole's cell, with a search for lower electronic states, in our DFT code (560 atoms): 52 s on one H200.", "a search of a defect's sites and shapes, with the learned potential PET-MAD, 2 runs (560 to 576 atoms): 262 to 642 s each on 16 vCPUs (AMD EPYC, Intel Xeon).", "r²SCAN relaxation of the defect in the dipole's cell, with a search for lower electronic states, in our DFT code, 16 runs (561 atoms): 50 to 139 s each on one H100.", "relaxations with a learned potential, and not DFT, 10 runs (561 to 577 atoms): 13 to 20 s each on one shared H100.", "r²SCAN relaxation of the host after the guest has left, in the dipole's cell, with a search for lower electronic states, in our DFT code (560 atoms): 76 s on one H100.", "HSE06 single point of the defect in the dipole's cell, with a search for lower electronic states, in our DFT code, 3 runs (561 atoms): 117 to 118 s each on one H100.", "HSE06 single point of the host alone in the dipole's cell, with a search for lower electronic states, in our DFT code (560 atoms): 99 s on one H200.", "r²SCAN relaxation of carriers that the clean core traps, in the dipole's cell, with a search for lower electronic states, in our DFT code (560 atoms): 52 s on one H200.", "HSE06 single point of carriers that the clean core traps, in the dipole's cell, with a search for lower electronic states, in our DFT code (560 atoms): 107 s on one H100.", "r²SCAN relaxation of carriers that the clean core traps, in the dipole's cell, with a search for lower electronic states, in our DFT code (560 atoms): 63 s on one H100.", "dielectric-dependent r²SCAN hybrid single point of the defect in the dipole's cell, with a search for lower electronic states, in our DFT code (561 atoms): 144 s on one H100.", "dielectric-dependent r²SCAN hybrid single point of the host alone in the dipole's cell, with a search for lower electronic states, in our DFT code (560 atoms): 132 s on one H200.", "r²SCAN relaxation of the host alone in the perfect supercell, with a search for lower electronic states, in our DFT code (576 atoms): 46 s on one H100.", "r²SCAN relaxation of the defect in the perfect supercell, with a search for lower electronic states, in our DFT code, 3 runs (577 atoms): 55 to 107 s each on one H100.", "r²SCAN relaxation of the defect in the perfect supercell, with a search for lower electronic states, in our DFT code, 7 runs (577 atoms): 47 to 92 s each on one H200.", "HSE06 single point of the defect in the perfect supercell, with a search for lower electronic states, in our DFT code (577 atoms): 110 s on one H200.", "HSE06 single point of the host alone in the perfect supercell, with a search for lower electronic states, in our DFT code (576 atoms): 111 s on one H200.", "HSE06 single point of the defect in the perfect supercell, with a search for lower electronic states, in our DFT code (577 atoms): 122 s on one H100.", "dielectric-dependent r²SCAN hybrid single point of the defect in the perfect supercell, with a search for lower electronic states, in our DFT code (577 atoms): 163 s on one H100.", "dielectric-dependent r²SCAN hybrid single point of the host alone in the perfect supercell, with a search for lower electronic states, in our DFT code (576 atoms): 148 s on one H200."]}